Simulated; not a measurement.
{"formula": "Ba3Ir2H12", "space_group": "P-3m1", "property": "refractive index and optical absorption", "method": {"name": "r²SCAN by independent particles, moved to HSE06's gap, without excitons, local fields, phonons or spin–orbit coupling", "program": "dft", "known_error": "In our tests on 54 crystals with direct gaps over 1.2 eV, it missed the refractive index measured below the gap by 3% on average, while Abbe numbers were about a quarter too high, and absorption near the edge was often only half the measured."}, "notes": ["If p, d or f levels of Ir form a band edge, spin–orbit coupling mixes them, which can brighten a weak or forbidden transition, though not one that parity forbids.", "If this gap lies between the filled and the empty d levels of Ir, excitations within that shell can absorb light far below it.", "The onsets share the error of HSE06's gap. In our tests on nine compounds of Pd, Pt or Ir without moments, none an oxide, fluoride or chloride, HSE06 missed the measured gap by 0.3 eV on average, either way.", "The remaining notes are on the crystal's structure and ground state.", "The gap in r²SCAN is typically 20 to 30% too narrow, by our tests.", "With spin–orbit coupling a gap in r²SCAN is usually too narrow, so it needn't be nearer the real one than the gap without."], "caution": "Some of these results are doubtful; see the notes after them.", "structure": {"cell": {"a": 5.48, "c": 8.887}, "sites": [["Ba", "1a", 0, 0, 0], ["Ba", "2d", "1/3", "2/3", 0.3592], ["Ir", "2d", "1/3", "2/3", 0.7596], ["H", "6i", 0.1867, 0.8133, 0.6528], ["H", "6i", 0.4733, 0.5267, 0.8716]], "relaxed_in": "r²SCAN", "starting_structure": "a calculated one from the Materials Project"}, "values": {"refractive_index_at_long_wavelengths": 1.99, "electronic_permittivity": 3.97, "refractive_index_at_589_nm": 2.05, "refractive_index_at_589_nm_by_polarisation": {"across c": 2.05, "along c": 2.04}, "birefringence_at_long_wavelengths": 0.016, "birefringence_at_589_nm": 0.016, "abbe_number": 26, "onset_of_direct_absorption_at_1_per_μm_eV": 4.53, "onset_above_band_gap_eV": 0.13, "onset_of_direct_absorption_at_10_per_μm_eV": 5.17, "direct_absorption_at_589_nm_per_μm": 0, "efficiency_of_an_ideal_solar_cell_0.5_μm_thick_by_direct_absorption_percent": 0.0}, "ground_state": {"method": "r²SCAN", "program": "dft", "energy_above_hull_meV_per_atom": 0, "magnetic_order": "none"}, "notes_on_the_results": {"notes": ["Every transition is moved up by 0.93 eV, which makes the least direct gap 4.49 eV, as in HSE06. The band gap in HSE06 is 4.40 eV, and without phonons nothing is absorbed between the two.", "The transition across r²SCAN's least direct gap, at K, is weak: its Kane energy 2|p|²/m is 0.04 eV, as a mean over polarisations (0.06 across c and 0.00 along c). That is summed over the 2 transitions within about 0.03 eV of the lowest. The first transition at that point whose mean Kane energy is 1 eV or more lies 0.72 eV higher.", "The polarisations' onsets lie close together: their spread, from where one reaches 1 per μm to where all do, is 0.02 eV.", "Up to 11 eV, the mean ε₂, smoothed, has peaks of 4.3 at 5.5 eV, 4.6 at 6.1 eV, 5.3 at 8.3 eV and 5.1 at 9.2 eV.", "Spin–orbit coupling, which is left out, narrows the least direct gap by 0.34 eV, and may move the onsets by as much."]}, "run_times": {"this_property": ["HSE06 single point with band energies (17 atoms, 36 k-points, bands at 4 k-points): 15 s on 16 vCPUs (AMD EPYC).", "r²SCAN single point with independent-particle optics, 2 runs (17 atoms, 100 k-points): 13 s (1 k-point for the optics, 55 empty bands) and 3.9 min (76 empty bands) on 4 vCPUs (AMD EPYC).", "Together these used 21 vCPU-minutes."]}}